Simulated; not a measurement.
{"formula": "C4H2P2OCl4", "space_group": "P-42_1m", "property": "spin–orbit splittings at the band edges", "method": {"name": "r²SCAN with spin–orbit coupling", "program": "dft", "known_error": "In our tests on 11 semiconductors with no atom heavier than tellurium, r²SCAN's split-off energies were typically 5% under the measured ones (in Carrier and Wei, arXiv:cond-mat/0403409), while its gaps are usually too narrow, and its spin splittings have had only one test against measurement (Sakano et al., arXiv:1205.3005)."}, "notes": ["The bands, and so the gap, were made self-consistent with spin–orbit coupling, with no atom moved.", "The remaining notes are on the crystal's structure and ground state.", "In a crystal of molecules, the gap in r²SCAN+rVV10 was typically 35 to 45% narrower than by G₀W₀ in our tests."], "values": {"r²SCAN_gap_without_the_coupling_eV": 3.5, "r²SCAN_gap_with_the_coupling_eV": 3.5, "valence_top_at": "Γ", "conduction_bottom_at": "M", "valence_spin_splitting_meV": 0, "valence_spin_splitting_coefficient_α_eV_Å": "under 0.05", "conduction_spin_splitting_meV": 0}, "structure": {"cell": {"a": 8.995, "c": 6.091}, "sites": [["C", "4e", 0.0557, 0.5557, 0.2622], ["C", "4e", 0.0859, 0.5859, 0.0464], ["H", "4e", 0.1073, 0.6073, 0.4026], ["P", "4e", 0.2185, 0.7185, 0.9451], ["O", "2c", 0, 0.5, 0.9125], ["Cl", "8f", 0.0828, 0.8318, 0.7269]], "relaxed_in": "r²SCAN+rVV10", "starting_structure": "a measured one from the Crystallography Open Database"}, "ground_state": {"method": "r²SCAN+rVV10", "program": "dft", "energy_above_hull_meV_per_atom": 291, "magnetic_order": "none"}, "notes_on_the_results": {"notes": ["Without the coupling, neither edge is a threefold level that lies clear of the other bands, so no split-off energy is given.", "Spins at the valence edge: the band's two branches lie within 1 meV of each other. Near Γ they have no splitting that is linear in k, or one with a coefficient under 0.05 eV Å. The fit gives about 0.009, which is too small to be resolved here.", "Spins at the conduction edge: the band's two branches lie within 1 meV of each other. At M the level is fourfold, or nearly, so no one linear coefficient describes it."]}, "run_times": {"this_property": ["r²SCAN single point, 2 runs (26 atoms): 22 s (24 k-points) and 38 s (72 k-points) on 4 vCPUs (Intel Xeon).", "r²SCAN single point with band energies, 2 runs (26 atoms, 24 k-points): 10 s (bands at 22 k-points) and 26 s (bands at 59 k-points) on 16 vCPUs (Intel Xeon).", "r²SCAN single point with band energies (26 atoms, 24 k-points, bands at 12 k-points): 39 s on 4 vCPUs (Intel Xeon).", "r²SCAN+SOC single point with band energies (26 atoms, 24 k-points, with a search for the band edges over many further k-points): 1.8 min on 16 vCPUs (Intel Xeon).", "Together these used 44 vCPU-minutes."]}}